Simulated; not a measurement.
{"formula": "AgCuSbO4", "space_group": "Imma", "property": "relaxed structure and formation energy", "method": {"name": "r²SCAN", "program": "dft", "known_error": "On oxides and halides in our tests, it missed measured formation enthalpies by 0.07 eV per atom and volumes by 1% on average. Its competing phases and elements may have used any of our builds. Put on one zero, their energies agreed within 0.13 meV per atom in nine of ten, but about one magnetic run in fifty ended in another state."}, "notes": ["A learned potential took the relaxation's first steps, and DFT finished it. No distortion of lower symmetry was looked for, except any that an order of spins or orbitals brings, so the crystal may be unstable against one.", "The values with spin–orbit coupling rest on a further run, with no atom moved and the spins started along c. All the others leave it out.", "The hull is built from a list of measured and predicted phases of these elements, in the same method. Most of those were relaxed by a learned potential and then loosely by DFT, which in a few left the potential's cell as it was.", "In our tests the cohesive energies of 22 transition metals missed by 0.4 eV per atom on average, and a compound carries its elements' errors in proportion.", "A label such as O1 counts that element's sites, in the structure's order.", "The formation energy is relative to fcc Ag, fcc Cu, rhombohedral Sb and O₂ molecules.", "Our list of phases has no other structure of this formula, so none was compared.", "r²SCAN binds monovalent Cu in oxides too weakly against divalent Cu and the metal, by about 0.1 eV for each Cu atom in our test against measurement. So it makes Cu₂O unstable against CuO and Cu, though the real one is stable.", "r²SCAN can choose the wrong magnetic order, or give one to a crystal that really has none."], "caution": "Some of these results are doubtful; see the notes after them.", "values": {"formation_energy_eV_per_atom": -0.983, "energy_above_hull_meV_per_atom": 59, "cohesive_energy_eV_per_atom": 3.94, "band_gap_eV": 0.71, "gap_is_direct": true, "least_direct_gap_eV": 0.71, "density_g_per_cm3": 6.61, "volume_Å3_per_atom": 12.81, "magnetic_order": "ferromagnetic", "kind_of_order_is_decided_in_this_method": false, "net_moment_μB_per_formula_unit": 1.0, "formation_energy_with_spin_orbit_eV_per_atom": -0.976, "band_gap_with_spin_orbit_eV": 0.67, "dimensions_of_bonding": 3, "is_polar": false, "nearest_neighbours_Å": {"Cu–O": 1.99, "Sb–O": 2.01, "Ag–O": 2.24}, "neighbours": {"Ag": "4 O (2 at 2.24 and 2 at 2.30 Å) [AgO₄, with angles of 84, 108 and 116°]", "Cu": "6 O (4 at 1.99 and 2 at 2.66 Å) and 2 Cu at 2.83 Å [CuO₄ square, angles 80 to 100°]", "Sb": "6 O (2 at 2.01 and 4 at 2.02 Å) [SbO₆ octahedron, angles 80 to 100°]", "O1": "2 Cu at 1.99 Å, 1 Sb at 2.01 Å and 1 Ag at 2.24 Å", "O2": "2 Sb at 2.02 Å (100° apart), 1 Ag at 2.30 Å and 1 Cu at 2.66 Å"}, "shortest_distances_of_other_pairs_Å": {"Sb–Sb": 3.08, "Ag–Ag": 3.21, "Cu–Sb": 3.31, "Ag–Cu": 3.48, "Ag–Sb": 3.66}, "lowest_mixture_of_other_formulas": [{"formula": "AgSbO3", "space_group": "Fd-3m", "share_of_atoms": 0.714, "formation_energy_eV_per_atom": -1.151, "structure_is_from": "the Materials Project"}, {"formula": "CuO", "space_group": "C2/c", "share_of_atoms": 0.286, "formation_energy_eV_per_atom": -0.771, "structure_is_from": "the Materials Project"}], "energy_above_that_mixture_meV_per_atom": 59}, "structure": {"cell": {"a": 5.669, "b": 6.165, "c": 10.262}, "sites": [["Ag", "4e", 0, 0.25, 0.6768], ["Cu", "4c", 0.25, 0.25, 0.25], ["Sb", "4a", 0, 0, 0], ["O", "8h", 0, 0.0438, 0.1942], ["O", "8i", 0.2293, 0.25, 0.9907]], "relaxed_in": "r²SCAN", "before_relaxation": {"source": "a calculated one from the Alexandria database", "space_group": "Imma", "cell": {"a": 5.82, "b": 6.243, "c": 10.316}, "sites": [["Ag", "4e", 0, 0.25, 0.6756], ["Cu", "4c", 0.25, 0.25, 0.25], ["Sb", "4a", 0, 0, 0], ["O", "8h", 0, 0.0442, 0.1966], ["O", "8i", 0.2275, 0.25, 0.9898]]}}, "notes_on_the_results": {"notes": ["Another state ties with parallel spins, which are shown by convention.", "In a separate calculation of its elastic constants at 0 K, a strain lowered the structure's energy, so it came out mechanically unstable. These values are for it undistorted.", "Through its 4 O, Ag shares corners with 6 Cu and 6 Sb. Through its 6 O, Cu shares edges with 2 Cu and 4 Sb, and corners with 6 Ag. Through its 6 O, Sb shares edges with 4 Cu and 2 Sb, and corners with 6 Ag.", "The magnetic order is undecided, since the lowest states are too close to rank with confidence.", "The gap depends on the order: in r²SCAN and on the same k-points, another state, with opposed spins and no net moment, has a gap that is 0.07 eV wider.", "The band gap is direct, at Γ. Both edges of the gap belong to the majority spin. The valence bands are as high at the zone-boundary point k = (0, 0.5, 0.5), to within 0.01 eV. Here k is in the reciprocal axes of the conventional cell.", "Without a U, the gap in r²SCAN of a compound with moments on an open d shell can be several times too narrow."]}, "run_times": {"relaxation_and_ground_state": ["The learned potential PET-MAD, first guess at the structure, which DFT may not use (14 atoms): 11 s on 4 vCPUs (AMD EPYC).", "r²SCAN single point, 4 runs (14 atoms): from 9 s (5×5×5 k-mesh, light settings) to 18 s (128 k-points, spin-polarised, light settings) on 4 vCPUs (AMD EPYC), summing to 57 s.", "r²SCAN single point, 10 runs (spin-polarised): from 9 s (14 atoms, 5×5×5 k-mesh, light settings) to 29 s (28 atoms, 128 k-points) on 16 vCPUs (AMD EPYC), summing to 3.0 min.", "r²SCAN relaxation (14 atoms, 5×5×5 k-mesh, spin-polarised, 6 steps): 14 s on 16 vCPUs (AMD EPYC).", "r²SCAN single point with band energies, 2 runs (14 atoms, 256 k-points, spin-polarised): 12 s (bands at 27 k-points) and 18 s (bands at 142 k-points) on 16 vCPUs (AMD EPYC).", "r²SCAN single point with band energies (14 atoms, 72 k-points, bands at 15 k-points, spin-polarised): 18 s on 4 vCPUs (AMD EPYC).", "r²SCAN+SOC single point with band energies (14 atoms, 72 k-points, bands at 15 k-points): 17 s on 16 vCPUs (AMD EPYC).", "Together these used 69 vCPU-minutes."]}}